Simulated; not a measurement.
{"formula": "HfNbGa2", "space_group": "Amm2", "property": "plasma frequency and Fermi velocity", "method": {"name": "r²SCAN", "program": "The DFT code and BoltzTraP2 26.3.1", "known_error": "In our tests on 28 metals, its plasma frequencies missed the measured ones by 13% in the median and were mostly too high, most of all in the magnets Fe and FeSn, at 1.7 and 2.6 times the measured."}, "notes": ["BoltzTraP2 interpolated the bands from 475 irreducible k-points. The sums over the Fermi surface are at 300 K, without spin–orbit coupling. The plasma frequency is Drude's, unscreened. All electrons are taken to have one mean free path λ, which isn't calculated. Correlations that make electrons heavier are left out."], "values": {"plasma_frequency_eV": 4.14, "rms_fermi_velocity_1e5_m_per_s": 4.82, "resistivity_times_mean_free_path_1e-16_ohm_m2": 14.3, "lowest_plasma_frequency_eV": 3.81, "highest_plasma_frequency_eV": 4.62, "resistivity_times_mean_free_path_along_best_axis_1e-16_ohm_m2": 11.8, "resistivity_times_mean_free_path_along_worst_axis_1e-16_ohm_m2": 16.5}, "structure": {"cell": {"a": 3.792, "b": 3.65, "c": 10.041}, "sites": [["Hf", "2a", 0, 0, 0], ["Nb", "2b", 0.5, 0, 0.3037], ["Ga", "2a", 0, 0, 0.7331], ["Ga", "2b", 0.5, 0, 0.5759]], "relaxed_in": "r²SCAN", "starting_structure": "a calculated one from the Alexandria database"}, "ground_state": {"method": "r²SCAN", "program": "dft", "energy_above_hull_meV_per_atom": 16, "magnetic_order": "none"}, "notes_on_the_results": {"notes": ["The plasma frequency is 4.62 eV along a, 3.94 along c and 3.81 along b, with a root mean square of 4.14. On their own k-mesh, these sums have 0.49 states per eV and atom at the Fermi level.", "The resistivity times λ is 11.8 × 10⁻¹⁶ Ω m² along a, 15.7 along c and 16.5 along b, with a harmonic mean of 14.3."]}, "run_times": {"this_property": ["r²SCAN single point with band energies, 3 runs (4 atoms, 672 k-points): from 19 s (bands at 192 k-points) to 28 s (bands at 320 k-points) on 4 vCPUs (AMD EPYC), summing to 70 s.", "BoltzTraP2, band interpolation and Boltzmann transport, 2 runs (4 atoms): 5 s (3 bands, 192 irreducible k-points) and 7 s (4 bands, 475 irreducible k-points) on 4 vCPUs (AMD EPYC).", "Together these used 5.5 vCPU-minutes."]}}